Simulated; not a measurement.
{"formula": "Sc5Pd2", "space_group": "Ibam", "property": "Bader charges", "method": {"name": "r²SCAN, with Bader's analysis of the density", "program": "our DFT code", "known_error": "In our tests on over 100 crystals, our DFT code's and VASP's mean charges of an element differed by 0.01 e in the median, and by about 0.3 e at most, in perchlorates, where our DFT code's match a calculation with all the electrons."}, "notes": ["Sites are numbered by element in the order of the structure's list, and are given only where an element's atoms differ by 0.05 e or more.", "A Bader charge is not an oxidation state: in a salt it's usually smaller, and in an alloy it also counts how the atoms share the space.", "Our own script averages the atoms' charges, and gives any maximum of the density on a bond between two like atoms of a non-metal or metalloid to those atoms.", "Electrons between the atoms, as in an electride, count as an atom's unless the density has a maximum there."], "values": {"mean_charges_e": {"Sc": 1.3, "Pd": -3.26}, "charges_of_unlike_sites_e": {"Sc1": 1.29, "Sc2": 1.35, "Sc3": 1.26}, "mean_basin_volumes_Å3": {"Sc": 13.8, "Pd": 38.8}}, "structure": {"cell": {"a": 6.587, "b": 13.953, "c": 6.37}, "sites": [["Sc", "4a", 0, 0, 0.25], ["Sc", "8g", 0, 0.2257, 0.25], ["Sc", "8j", 0.1428, 0.411, 0], ["Pd", "8j", 0.2461, 0.6246, 0]], "relaxed_in": "r²SCAN", "starting_structure": "a calculated one from the Alexandria database"}, "ground_state": {"method": "r²SCAN", "program": "our DFT code", "energy_above_hull_meV_per_atom": 53, "magnetic_order": "none"}, "notes_on_the_results": {"notes": ["The remaining notes are on the crystal's structure and ground state.", "Another structure of this formula, one from Alexandria in space group Cccm, lies 13 meV per atom below the crystal."]}, "run_times": {"this_property": ["Our DFT code, r²SCAN single point with Bader charges (14 atoms, 320 k-points): 21 s on 16 vCPUs (Intel Xeon)."]}}